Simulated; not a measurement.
{"formula": "Ir4CuB3", "space_group": "Pmmm", "property": "relaxed structure and formation energy", "method": {"name": "r²SCAN", "program": "our DFT code", "known_error": "On alloys and other crystals with few anions or none in our tests, it missed measured formation enthalpies by 0.05 eV per atom and volumes by 1.5% on average. Its competing phases and elements may have used any of our builds. Put on one zero, their energies agreed within 0.13 meV per atom in nine of ten, but about one magnetic run in fifty ended in another state."}, "notes": ["A learned potential took the relaxation's first steps, and DFT finished it. No distortion of lower symmetry was looked for, except any that an order of spins or orbitals brings, so the crystal may be unstable against one.", "The values with spin–orbit coupling rest on a further run, with no atom moved. All the others leave it out. In our tests on six compounds, our DFT code and VASP differed by 0.01 eV per atom on average in the coupling's effect on the formation energy.", "The hull is built from a list of measured and predicted phases of these elements, in the same method. Most of those were relaxed by a learned potential and then loosely by DFT, which in a few left the potential's cell as it was.", "In our tests the cohesive energies of 22 transition metals missed by 0.4 eV per atom on average, and a compound carries its elements' errors in proportion.", "The states at the Fermi level are averaged over about 0.1 eV.", "A label such as Ir1 counts that element's sites, in the structure's order.", "The formation energy is relative to fcc Ir, fcc Cu and α-rhombohedral B.", "Our list of phases has no other structure of this formula, so none was compared."], "structure": {"cell": {"a": 2.793, "b": 2.825, "c": 22.863}, "sites": [["Ir", "2q", 0, 0, 0.3083], ["Ir", "2r", 0, 0.5, 0.4196], ["Ir", "2s", 0.5, 0, 0.1956], ["Ir", "2t", 0.5, 0.5, 0.0818], ["Cu", "1a", 0, 0, 0], ["Cu", "1d", 0.5, 0, 0.5], ["B", "2q", 0, 0, 0.119], ["B", "2r", 0, 0.5, 0.2398], ["B", "2s", 0.5, 0, 0.3797]], "relaxed_in": "r²SCAN", "before_relaxation": {"source": "a calculated one, made by putting other elements into a structure from the Materials Project or the Crystallography Open Database and relaxing it with the learned potential PET-OMat", "space_group": "Pmmm", "cell": {"a": 2.815, "b": 2.845, "c": 22.932}, "sites": [["Ir", "2q", 0, 0, 0.3084], ["Ir", "2r", 0, 0.5, 0.4198], ["Ir", "2s", 0.5, 0, 0.1949], ["Ir", "2t", 0.5, 0.5, 0.0812], ["Cu", "1a", 0, 0, 0], ["Cu", "1d", 0.5, 0, 0.5], ["B", "2q", 0, 0, 0.1189], ["B", "2r", 0, 0.5, 0.2401], ["B", "2s", 0.5, 0, 0.3793]]}}, "values": {"formation_energy_eV_per_atom": -0.223, "energy_above_hull_meV_per_atom": 8, "cohesive_energy_eV_per_atom": 6.59, "band_gap_eV": 0.0, "states_at_fermi_level_per_eV_per_atom": 0.31, "unenhanced_sommerfeld_coefficient_mJ_per_K2_per_mol_of_atoms": 0.74, "density_g_per_cm3": 15.92, "volume_Å3_per_atom": 11.28, "magnetic_order": "none", "formation_energy_with_spin_orbit_eV_per_atom": -0.203, "band_gap_with_spin_orbit_eV": 0.0, "states_at_fermi_level_with_spin_orbit_per_eV_per_atom": 0.32, "dimensions_of_bonding": 3, "is_polar": false, "nearest_neighbours_Å": {"Ir–B": 2.11, "Ir–Cu": 2.71}, "neighbours": {"Ir1": "4 B (2 at 2.11 and 2 at 2.15 Å) and 8 Ir at 2.79 to 2.93 Å", "Ir2 and Ir4": "4 B at 2.16 to 2.19 Å, 4 Cu at 2.71 to 2.73 Å and 6 Ir at 2.79 to 2.96 Å", "Ir3": "6 B (4 at 2.23 and 2 at 2.24 Å) and 8 Ir at 2.79 to 2.96 Å [IrB₆ trigonal prism]", "Cu1 and Cu2": "2 B at 2.72 to 2.75 Å, 8 Ir at 2.71 to 2.73 Å and 4 Cu at 2.79 to 2.83 Å", "B1 and B3": "6 Ir at 2.15 to 2.24 Å and 1 Cu at 2.72 to 2.75 Å", "B2": "6 Ir (2 at 2.11 and 4 at 2.23 Å)"}, "lowest_mixture_of_other_formulas": [{"formula": "Ir4B3", "space_group": "Fmm2", "share_of_atoms": 0.438, "formation_energy_eV_per_atom": -0.26, "structure_is_from": "our own calculations"}, {"formula": "IrCuB", "space_group": "Fdd2", "share_of_atoms": 0.375, "formation_energy_eV_per_atom": -0.214, "structure_is_from": "the Materials Project"}, {"formula": "Ir2B", "space_group": "P2_1/m", "share_of_atoms": 0.188, "formation_energy_eV_per_atom": -0.202, "structure_is_from": "our own calculations"}], "energy_above_that_mixture_meV_per_atom": 8}, "notes_on_the_results": {"notes": ["The relaxed crystal is itself among the listed phases, one built by analogy with a form of Ir₄ZnB₃.", "No lower state came from starting with parallel spins."]}, "run_times": {"relaxation_and_ground_state": ["The learned potential PET-MAD, first guess at the structure, which DFT may not use (16 atoms): 12 s on 4 vCPUs (AMD EPYC).", "Our DFT code, r²SCAN single point, 5 runs (16 atoms): from 10 s (180 k-points, light settings) to 65 s (540 k-points) on 4 vCPUs, summing to 2.9 min.", "Our DFT code, r²SCAN relaxation, 2 runs (16 atoms): 33 s (200 k-points, 5 steps) and 2.4 min (540 k-points, 3 steps) on 4 vCPUs (Intel Xeon).", "Our DFT code, r²SCAN single point with band energies (16 atoms, 242 k-points, bands at 248 k-points): 68 s on 4 vCPUs (Intel Xeon 6975P-C).", "Our DFT code, r²SCAN single point with density of states (16 atoms, 126 k-points, 1,008-point k-mesh for the density of states): 63 s on 4 vCPUs (Intel Xeon Platinum 8488C).", "Our DFT code, r²SCAN+SOC single point with density of states (16 atoms, 126 k-points, 1,008-point k-mesh for the density of states): 2.6 min on 16 vCPUs (Intel Xeon).", "Together these used 75 vCPU-minutes."]}}